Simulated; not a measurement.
{"conductor": "CuAl2 (θ phase)", "space_group": "I4/mcm (140)", "shape": "a free-standing (110) film with both faces ending in Al that, as cut, lies 0.77 Å above the next layer, of Cu", "atoms_in_the_bare_cut's_repeat": "Al18Cu10", "nominal_thickness_nm_at_r²SCAN's_lattice": 1.98, "series": ["The (110) films of CuAl2 (θ phase) with both faces ending in Al that, as cut, lies 0.77 Å above the next layer, of Cu", "Conductors' bare films of about 1.8 nm in thickness"], "about": "The ballistic conductance counts the channels that are open along the current, with the atoms at rest. It's the most that this perfect periodic structure could pass, with ideal contacts, and isn't a resistivity: a real line conducts far less once it's longer than a mean free path, and roughness can scatter its surface's states most.", "method": "Plane-wave PAW DFT in VASP, in r²SCAN, PBEsol and RPBE, at 450 eV, with the datasets Al and Cu, about 15 Å of vacuum and no dipole correction. The structure is r²SCAN's, and in PBEsol and RPBE it's scaled evenly to that method's own bulk volume, without being relaxed again. The self-consistent run, which gives the work function, has a Gaussian smearing of 0.06 eV, and k-points that span 60 Å or more. In its fixed potential we took the bands and their slopes at 120 k-points in r²SCAN. Our own script then continued each level linearly across its cell of that mesh, found the chemical potential at 300 K, and averaged the number of open channels over the electrons' energies. The bulk's values are calculated likewise, along the same direction. The nominal thickness is that of a layer that holds the conductor's atoms at the bulk's mean volume for an atom. The excess energy is at 0 K, over as much of the bulk crystal as its atoms make, with the rest as Cu metal. That is a lower bound, as the conductor may form a richer compound before it can stand beside that element. 1 fΩ m² is 10⁻¹⁵ Ω m², and one quantum is 77.5 µS.", "structure_found_by": "It's a flat cut through the crystal. It keeps r²SCAN's bulk lattice along its plane, in the shortest repeat. PBEsol relaxed all its atoms, both as cut and from a shaken start with no symmetry. The shaken one ended no lower, to within 9 meV, so r²SCAN then relaxed the other. Longer repeats and other packings weren't searched, so it needn't be the lowest form, and a real film might reconstruct or break up. r²SCAN's relaxation has 0.1 eV of smearing, and k-points that span 40 Å or more. With those it also tried a start with parallel moments and one with mixed signs. No moment of 0.1 μB stayed that lowers the cell by 3 meV, so the final runs start with no spin.", "tests": "Our sums gave free electrons' exact conductance within 1% in one, two and three dimensions, but they can miscount at a node or a small gap, usually upwards, unless the mesh there is very fine. Several metals' bulk conductances are within about 1% of those that a second code, our DFT code, gave by another method, and CoSi's and CuAl2's within 3%. A finer mesh moved most tested bulks' by at most about 1%. In seven films, of Cu, Ru, Mo, NiAl, MoP, CoSi and NbAs, a cutoff of 600 eV, 5 Å more vacuum, denser k-points or a finer mesh for the bands moved r²SCAN's conductance by at most 1.1%, its excess energy by 0.4% and its work function by 0.03 eV (0.7%). ", "lab_check": "The conductance hasn't been checked against measurements. The work functions missed our check, on 24 clean faces of ten elements, in films of 1.5 nm or more, against Derry, Kern and Worth's recommended values (as arXiv:1902.07811 quotes them). On average r²SCAN's were 0.28 eV (5.9%) off, PBEsol's 0.20 eV (4.2%) and RPBE's 0.41 eV (8.7%), mostly too low, where our mark was 5%. Their changes between faces were 38 to 43% off, against a mark of 35%, though about 89% had the right sign.", "results": {"r²SCAN": {"ballistic_conductance_along": {"[001]": {"in_quanta_of_2e2_over_h_per_nm_of_width": 26.0, "per_area_of_the_cross_section_per_fOhm_m2": 1.02, "the_bulk's_per_fOhm_m2": 1.11, "over_the_bulk's": 0.913, "quanta_with_the_chemical_potential_shifted_by_eV": {"-0.2": 23.6, "-0.1": 24.7, "+0.1": 26.0, "+0.2": 25.3}, "conductivity_over_the_bulk's_if_all_states_had_one_lifetime": 0.791}, "[1-1-1]": {"in_quanta_of_2e2_over_h_per_nm_of_width": 22.2, "per_area_of_the_cross_section_per_fOhm_m2": 0.87, "the_bulk's_per_fOhm_m2": 0.955, "over_the_bulk's": 0.91, "quanta_with_the_chemical_potential_shifted_by_eV": {"-0.2": 21.2, "-0.1": 21.4, "+0.1": 21.9, "+0.2": 21.0}, "conductivity_over_the_bulk's_if_all_states_had_one_lifetime": 0.754}}, "density_of_states_at_the_chemical_potential_per_eV_and_atom_of_the_conductor": 0.365, "the_bulk's_density_of_states": 0.309, "work_function_eV": 4.4, "excess_energy_eV_per_atom": 0.094, "excess_energy_per_nominal_surface_J_m2": 1.04}, "PBEsol": {"lengths_scaled_by": 1.0025, "ballistic_conductance_along": {"[001]": {"in_quanta_of_2e2_over_h_per_nm_of_width": 27.1, "per_area_of_the_cross_section_per_fOhm_m2": 1.06, "the_bulk's_per_fOhm_m2": 1.14, "over_the_bulk's": 0.927, "quanta_with_the_chemical_potential_shifted_by_eV": {"-0.2": 25.0, "-0.1": 25.9, "+0.1": 27.2, "+0.2": 26.3}, "conductivity_over_the_bulk's_if_all_states_had_one_lifetime": 0.819}, "[1-1-1]": {"in_quanta_of_2e2_over_h_per_nm_of_width": 23.5, "per_area_of_the_cross_section_per_fOhm_m2": 0.918, "the_bulk's_per_fOhm_m2": 0.983, "over_the_bulk's": 0.934, "quanta_with_the_chemical_potential_shifted_by_eV": {"-0.2": 22.4, "-0.1": 22.5, "+0.1": 22.9, "+0.2": 21.9}, "conductivity_over_the_bulk's_if_all_states_had_one_lifetime": 0.786}}, "density_of_states_at_the_chemical_potential_per_eV_and_atom_of_the_conductor": 0.386, "the_bulk's_density_of_states": 0.327, "work_function_eV": 4.39, "excess_energy_eV_per_atom": 0.105, "excess_energy_per_nominal_surface_J_m2": 1.15}, "RPBE": {"lengths_scaled_by": 1.0202, "ballistic_conductance_along": {"[001]": {"in_quanta_of_2e2_over_h_per_nm_of_width": 26.8, "per_area_of_the_cross_section_per_fOhm_m2": 1.03, "the_bulk's_per_fOhm_m2": 1.13, "over_the_bulk's": 0.912, "quanta_with_the_chemical_potential_shifted_by_eV": {"-0.2": 25.1, "-0.1": 25.7, "+0.1": 27.0, "+0.2": 26.0}, "conductivity_over_the_bulk's_if_all_states_had_one_lifetime": 0.8}, "[1-1-1]": {"in_quanta_of_2e2_over_h_per_nm_of_width": 23.3, "per_area_of_the_cross_section_per_fOhm_m2": 0.896, "the_bulk's_per_fOhm_m2": 0.971, "over_the_bulk's": 0.922, "quanta_with_the_chemical_potential_shifted_by_eV": {"-0.2": 22.9, "-0.1": 22.7, "+0.1": 22.9, "+0.2": 21.9}, "conductivity_over_the_bulk's_if_all_states_had_one_lifetime": 0.775}}, "density_of_states_at_the_chemical_potential_per_eV_and_atom_of_the_conductor": 0.383, "the_bulk's_density_of_states": 0.335, "work_function_eV": 4.21, "excess_energy_eV_per_atom": 0.077, "excess_energy_per_nominal_surface_J_m2": 0.81}}, "agreement_on_the_conductance_per_area": {"[001]": {"range_across_methods_as_percent_of_their_mean": 4, "it_is": "below the bulk's in every method"}, "[1-1-1]": {"range_across_methods_as_percent_of_their_mean": 5, "it_is": "below the bulk's in every method"}}, "inside_the_film": {"about": "In r²SCAN. The shares of the conductance along [001] weigh each state by its projections on the atoms' spheres, which favour d orbitals.", "layers": 19, "spacings_of_the_top_layers_in_the_bulk_and_here_A": [[0.77, 0.484], [0.77, 0.712], [1.349, 1.402]], "percent_of_the_conductance_by_layer_from_the_top": [["Al", 2.2], ["Cu2", 11.7], ["Al", 2.4], ["Al2", 4.5], ["Al", 2.7], ["Cu2", 11.6], ["Al", 2.3], ["Al2", 4.5], ["Al", 2.3], ["Cu2", 11.4], ["Al", 2.3], ["Al2", 4.5], ["Al", 2.3], ["Cu2", 11.6], ["Al", 2.7], ["Al2", 4.5], ["Al", 2.4], ["Cu2", 11.7], ["Al", 2.2]]}, "structure_in_r²SCAN": {"repeat_A": [[4.7938, 0.0, 0.0], [2.3969, 4.2391, 0.0]], "currents'_directions": {"[001]": [1.0, 0.0, 0.0], "[1-1-1]": [0.492, -0.87, 0.0]}, "atoms_A": [["Al", 4.794, 2.12, 7.808], ["Cu", 5.992, 4.239, 8.292], ["Cu", 3.595, 4.239, 8.292], ["Al", 2.397, 2.12, 9.004], ["Al", 4.794, 3.491, 10.406], ["Al", 7.191, 4.987, 10.406], ["Al", 2.397, 2.12, 11.725], ["Cu", 3.595, 4.239, 12.518], ["Cu", 5.992, 4.239, 12.518], ["Al", 4.794, 2.12, 13.283], ["Al", 7.191, 3.465, 14.629], ["Al", 4.794, 5.013, 14.629], ["Al", 4.794, 2.12, 15.984], ["Cu", 5.992, 4.239, 16.75], ["Cu", 3.595, 4.239, 16.75], ["Al", 2.397, 2.12, 17.516], ["Al", 4.794, 3.465, 18.871], ["Al", 7.191, 5.013, 18.871], ["Al", 2.397, 2.12, 20.217], ["Cu", 3.595, 4.239, 20.982], ["Cu", 5.992, 4.239, 20.982], ["Al", 4.794, 2.12, 21.775], ["Al", 7.191, 3.491, 23.094], ["Al", 4.794, 4.987, 23.094], ["Al", 4.794, 2.12, 24.496], ["Cu", 5.992, 4.239, 25.208], ["Cu", 3.595, 4.239, 25.208], ["Al", 2.397, 2.12, 25.692]]}, "run_times": ["r²SCAN relaxation of a bulk crystal, in VASP, 3 runs (1 to 6 atoms): 18 to 274 s each on 16 vCPUs (AMD EPYC).", "r²SCAN bands of a bulk crystal, in VASP (6 atoms): 454 s on 32 vCPUs (AMD EPYC).", "PBEsol relaxation of a bulk crystal, in VASP, 4 runs (1 to 6 atoms): 5 to 126 s each on 16 vCPUs (AMD EPYC).", "PBEsol bands of a bulk crystal, in VASP (6 atoms): 163 s on 32 vCPUs (AMD EPYC).", "RPBE relaxation of a bulk crystal, in VASP, 4 runs (1 to 6 atoms): 6 to 134 s each on 16 vCPUs (AMD EPYC).", "RPBE bands of a bulk crystal, in VASP (6 atoms): 176 s on 32 vCPUs (Intel Xeon).", "PBEsol relaxation of a film, in VASP, 2 runs (28 atoms): 490 to 1,194 s each on 32 vCPUs (AMD EPYC).", "r²SCAN relaxation of a film, in VASP (28 atoms): 2,372 s on 32 vCPUs (Intel Xeon).", "r²SCAN single point of a film, in VASP, 2 runs (28 atoms): 1,850 to 1,908 s each on 32 vCPUs (AMD EPYC, Intel Xeon).", "r²SCAN bands of a film, in VASP (28 atoms): 2,279 s on 32 vCPUs (Intel Xeon).", "r²SCAN single point of a bulk crystal, in VASP, 2 runs (1 to 6 atoms): 20 to 382 s each on 16 vCPUs (AMD EPYC).", "PBEsol bands of a film, in VASP (28 atoms): 1,304 s on 32 vCPUs (AMD EPYC).", "PBEsol single point of a bulk crystal, in VASP, 2 runs (1 to 6 atoms): 9 to 424 s each on 16 vCPUs (AMD EPYC).", "RPBE bands of a film, in VASP (28 atoms): 2,089 s on 32 vCPUs (AMD EPYC).", "RPBE single point of a bulk crystal, in VASP, 2 runs (1 to 6 atoms): 11 to 441 s each on 16 vCPUs (AMD EPYC, Intel Xeon)."]}